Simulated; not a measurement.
{"formula": "Ba4TiSb4", "space_group": "P4_2/nmc", "property": "point defect", "of": {"defect": "interstitial Sb"}, "method": {"name": "HSE06 supercell at one k-point, with the atoms held where r²SCAN+rVV10 left them after a search in PBEsol, and corrected for its size", "program": "VASP 6.6.1, with our DFT code for the band gap and the permittivities, and pydefect 0.10.1 for the correction"}, "notes": ["Charges from +3 to −3 were calculated, in a supercell of 54 atoms whose images lie 10.0 Å apart. There, at one mean-value k-point, away from Γ, VASP relaxed 25 defect structures with PBEsol, and then, with r²SCAN+rVV10, the best at each charge that the defect held. A relaxation stops, often at its first step in the second functional, once it is predicted to gain under 4 meV more in the first or 8 meV in the second, and that gain is counted. One that runs out of steps may have up to 50 meV left. The size correction (after Kumagai and Oba) uses a static permittivity of 16.5 to 17.0 by axis.", "Each charge's spin was chosen at a k-point that splits degenerate levels, and in PBEsol unless another came close there, so a higher one may be the true one. Only its likeliest places were calculated, so a lower one may have been missed. Only the nearest neighbours are listed, so longer bonds may be left out.", "The remaining notes are on the crystal's structure and ground state.", "Without spin–orbit coupling, a narrow gap in r²SCAN+rVV10 of a compound of Sb, Te, Hg or Tl can be too wide as well as too narrow.", "With spin–orbit coupling a gap in r²SCAN+rVV10 is usually too narrow, so it needn't be nearer the real one than the gap without."], "structure": {"origin_choice": 2, "cell": {"a": 9.975, "c": 7.267}, "sites": [["Ba", "8g", 0.25, 0.0228, 0.5653], ["Ti", "2a", 0.75, 0.25, 0.75], ["Sb", "8g", 0.25, 0.5249, 0.0484]], "relaxed_in": "r²SCAN+rVV10", "starting_structure": "a calculated one from the Alexandria database"}, "values": {"host_band_gap_eV": 1.09, "stable_charges": [3, 1, 0, -1], "further_charges_may_be_stable": true, "transition_levels": [{"charges": "+3/+1", "above_valence_band_eV": 0.07, "below_conduction_band_eV": 1.01}, {"charges": "+1/0", "above_valence_band_eV": 0.57, "below_conduction_band_eV": 0.52}, {"charges": "0/-1", "above_valence_band_eV": 0.89, "below_conduction_band_eV": 0.19}]}, "ground_state": {"method": "r²SCAN+rVV10", "program": "our DFT code", "energy_above_hull_meV_per_atom": 17, "magnetic_order": "none"}, "notes_on_the_results": {"notes": ["VASP then ran HSE06 on five of the defect's structures and on the perfect cell, with the atoms held. Those are the states that were stable in r²SCAN or might become so, and the hybrid hasn't tested any other charge. The valence-band top is the perfect cell's highest level, moved by r²SCAN's step from its k-point to the true top, and the gap of 1.1 eV is HSE06's by our DFT code. These values leave out spin–orbit coupling, which narrows the ground state's gap by 0.15 eV.", "As the Fermi level rises through the gap, the defect's charge goes from +3 to +1, then 0, then −1. (+3/+1) lies 0.07 eV above the valence-band top and 1.01 eV below the conduction-band bottom. It takes more than one electron at once, but there the charge +2 lies 0.02 eV higher, so near that a negative U isn't shown. (+1/0) lies 0.57 eV above the valence-band top and 0.52 eV below the conduction-band bottom. (0/−1) lies 0.89 eV above the valence-band top and 0.19 eV below the conduction-band bottom.", "Counting from the valence-band top, the study from r²SCAN+rVV10's energies, in the same gap, has (+3/+2) at 0.06 eV; (+2/+1) at 0.08 eV; (+1/0) at 0.54 eV; (0/−1) at 0.80 eV.", "At a charge of −1, it has 1 Sb at 2.75 Å, 1 Ti at 2.76 Å and 2 Ba at 3.21 to 3.26 Å, and one Sb atom has moved 0.9 Å away from it. At a charge of 0, with one unpaired electron and 70% of the atoms' spin on one Ti, it has 2 Sb at 2.83 to 2.90 Å, 1 Ti at 2.84 Å and 2 Ba at 3.28 to 3.31 Å. At a charge of +1, it has 3 Sb at 2.83 to 3.32 Å, 1 Ti at 3.10 Å and 2 Ba at 3.28 to 3.34 Å, and one Ba atom has moved 0.9 Å away from it. At a charge of +3, it has 3 Sb at 2.82 to 3.22 Å and 2 Ba at 3.32 to 3.35 Å.", "That near the valence-band top, and at so high a charge, (+3/+1) may not lie in the gap at all, given the error of the correction for the cell's size. The search stops at a charge of +3, though the defect has more electrons to lose. So a level may be missing where the Fermi level is low. Not every starting structure settled in the search for a distortion that traps a hole at a charge of −1, so a lower state at a charge of 0 may have been missed.", "The remaining notes are on the crystal's structure and ground state.", "Another structure of this formula, one built by analogy with a form of Ba₄TiAs₄, in space group P-43n, lies 17 meV per atom below the crystal."], "on_the_method": {"known_error": "This sort of defect wasn't checked systematically, but donors' levels deeper than 0.1 eV were 0.3 eV from measured ones on average, and anion vacancies' 0.5 eV."}}, "run_times": {"this_property": ["Our DFT code, r²SCAN single point, 2 runs (18 atoms): 16 s (16 k-points) and 27 s (54 k-points) on 4 vCPUs (AMD EPYC).", "Our DFT code, r²SCAN single point with band energies, 3 runs (18 atoms, 54 k-points): from 12 s (bands at 9 k-points) to 19 s (bands at 38 k-points) on 16 vCPUs (AMD EPYC), summing to 43 s.", "Our DFT code, HSE06 single point with band energies (18 atoms, 36 k-points, bands at 5 k-points): 5.9 min on 32 vCPUs (Intel Xeon).", "Our DFT code, r²SCAN single point with band energies (18 atoms, 36 k-points, bands at 4 k-points): 32 s on 4 vCPUs (Intel Xeon).", "Our DFT code, r²SCAN DFPT Γ-point phonons, permittivity and Born charges with their ground state (18 atoms, 54 k-points, further k-points of its own for the field's response): 1.8 min on 16 vCPUs (AMD EPYC).", "pydefect, finite-size charge corrections, 41 runs: 1 to 3 s each on 4 vCPUs, summing to 91 s.", "Its runs, timed or not, include those on the perfect crystal, and the semilocal search for the defect's structures."]}}